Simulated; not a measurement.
{"formula": "FeNi3", "space_group": "C2/m", "property": "surface energy and work function", "of": {"face": "(2 0 -1)", "termination": "half a plane of Fe, with Ni at 0.79 Å beneath it as cut"}, "method": {"name": "r²SCAN on a slab", "program": "dft", "known_error": "In our r²SCAN tests on four faces of Fe and Ni, work functions were 0.25 to 1.0 eV too low, and Fe's mean surface energy matched measurement; other magnets' are untested."}, "notes": ["The slab was started in the crystal's magnetic order, and no other was tried at the face.", "The surface stress is rough: in our test on one face of a metal, it went from 0.8 to 1.9 N/m with the mesh and the thickness.", "The moments are sizes, for each element's outermost atoms, however deep those lie. Each is within a sphere whose radius is about 0.4 of its atom's shortest bond, so a change in that bond at the face changes the value by that alone.", "The cut leaves half of one plane on each side, and a face that ends in a whole plane can have very different values.", "The cut breaks 37.0 Fe–Ni (2.49 to 2.50 Å) and 29.6 Ni–Ni (2.45 to 2.47 Å) bonds per nm², for the two new faces together.", "The slab is bare and stoichiometric. A learned potential (PET-OMat) chose its cut and starting positions, from which r²SCAN relaxed it. A reconstruction may have been missed, and no other thickness was tried.", "The remaining notes are on the crystal's structure and ground state.", "r²SCAN puts the magnetic metals Cr, Fe and Co too low in energy beside many of their compounds, so one that has been made can seem unstable, most of all where that element is among its competing phases.", "r²SCAN can give a metal moments that are too large, or that the real one lacks, and can choose the wrong order."], "values": {"surface_energy_J_per_m2": 2.5, "work_function_eV": 4.3, "tensile_surface_stress_averaged_over_directions_N_per_m": 1.9, "outer_atoms_move_out_from_slab_middle_A": {"Fe": -0.12}, "moment_within_spheres_of_topmost_atoms_μB": {"Fe": 3.15, "Ni": 0.88}, "their_moment_within_spheres_in_the_crystal_μB": {"Fe": 3.04, "Ni": 0.79}}, "structure": {"cell": {"a": 8.225, "b": 2.484, "c": 4.32, "beta": 99.79}, "sites": [["Fe", "2a", 0, 0, 0], ["Ni", "2d", 0, 0.5, 0.5], ["Ni", "4i", 0.2495, 0, 0.7445]], "relaxed_in": "r²SCAN", "starting_structure": "a calculated one from the Alexandria database", "slab": {"atoms": 32, "thickness_A": 12.9, "surface_cell": {"a": 2.48, "b": 10.87, "gamma": 90.0}}}, "ground_state": {"method": "r²SCAN", "program": "dft", "energy_above_hull_meV_per_atom": 83, "magnetic_order": "ferromagnetic"}, "notes_on_the_results": {"notes": ["Another cut of this face gives 2.49 J/m², as the mean of its two sides.", "The remaining notes are on the crystal's structure and ground state.", "The crystal lies 83 meV per atom above another structure of this formula, a measured one (COD 9013941) in space group Pm-3m."]}, "run_times": {"this_property": ["The learned potential PET-OMat, first guess at the structure, which DFT may not use (4 atoms): 7 s on 4 vCPUs (AMD EPYC).", "The learned potential PET-OMat, screening and relaxations of candidate slabs, 4 runs (at most 96 atoms): from 15 s (1 face) to 1.7 min (13 faces) on 16 vCPUs, summing to 2.8 min.", "r²SCAN relaxation in a fixed cell, 5 runs (spin-polarised, cell with vacuum, 4 steps): from 42 s (12 atoms, 135 k-points) to 2.4 min (32 atoms, 60 k-points) on 16 vCPUs (Intel Xeon), summing to 9.1 min.", "r²SCAN single point, 10 runs (spin-polarised): from 50 s (4 atoms, 4,576 k-points) to 2.6 min (16 atoms, 220 k-points, cell with vacuum) on 16 vCPUs (Intel Xeon), summing to 16 min.", "Together these used 7.3 vCPU-hours.", "These runs were for 5 cuts of its faces together."]}}